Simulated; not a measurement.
{"formula": "BaGaPaO5", "space_group": "C2/c", "property": "spin–orbit splittings at the band edges", "method": {"name": "r²SCAN with spin–orbit coupling", "program": "dft", "known_error": "In our tests on 11 semiconductors with no atom heavier than tellurium, r²SCAN's split-off energies were typically 5% under the measured ones (in Carrier and Wei, arXiv:cond-mat/0403409), while its gaps are usually too narrow, and its spin splittings have had only one test against measurement (Sakano et al., arXiv:1205.3005)."}, "notes": ["The bands, and so the gap, were made self-consistent with spin–orbit coupling, with no atom moved.", "The crystal has an inversion, which with time reversal keeps every level twofold, so no band's spins are split.", "Coordinates of k are in the reciprocal axes of the conventional cell.", "The remaining notes are on the crystal's structure and ground state.", "Few compounds of Pa have been made, so a missing competing phase is likelier than usual.", "Where empty 5f levels set the gap, that in r²SCAN can be far narrower than a hybrid functional's, and we haven't tested it against measurement.", "With spin–orbit coupling a gap in r²SCAN is usually too narrow, so it needn't be nearer the real one than the gap without."], "structure": {"cell": {"a": 7.31, "b": 9.894, "c": 7.99, "beta": 112.86}, "sites": [["Ba", "4e", 0, 0.3369, 0.25], ["Ga", "4e", 0, 0.6856, 0.25], ["Pa", "4a", 0, 0, 0], ["O", "4e", 0, 0.0746, 0.25], ["O", "8f", 0.095, 0.2045, 0.6121], ["O", "8f", 0.1911, 0.4323, 0.9035]], "relaxed_in": "r²SCAN", "starting_structure": "a calculated one from the Alexandria database"}, "values": {"r²SCAN_gap_without_the_coupling_eV": 3.7, "r²SCAN_gap_with_the_coupling_eV": 3.42, "valence_top_at": "Γ", "conduction_bottom_at": "zone-boundary point k = (0.5, 0.5, 0)", "valence_spin_splitting_meV": 0, "valence_spin_splitting_coefficient_α_eV_Å": 0, "conduction_spin_splitting_meV": 0, "conduction_spin_splitting_coefficient_α_eV_Å": 0}, "ground_state": {"method": "r²SCAN", "program": "dft", "energy_above_hull_meV_per_atom": 36, "magnetic_order": "none"}, "notes_on_the_results": {"notes": ["Without the coupling, the valence edge at the zone-boundary point k = (0, 1, 0) has three levels within 501 meV. With it, the second pair of levels there lies 389 meV lower than the first, and the third 718 meV lower. The closest fit to one threefold level has a split-off energy of 403 meV. That doesn't count as a value, since levels so far apart may be unrelated, and fit by chance.", "Without the coupling, the conduction edge isn't a threefold level that lies clear of the other bands, so it gets no split-off energy."]}, "run_times": {"this_property": ["r²SCAN+SOC single point with band energies (16 atoms, 45 k-points, with a search for the band edges over many further k-points): 14 s on 16 vCPUs (AMD EPYC)."]}}